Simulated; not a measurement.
{"formula": "SrAgSCl", "space_group": "R-3m", "property": "spin–orbit splittings at the band edges", "method": {"name": "r²SCAN with spin–orbit coupling", "program": "dft", "known_error": "In our tests on 11 semiconductors with no atom heavier than tellurium, r²SCAN's split-off energies were typically 5% under the measured ones (in Carrier and Wei, arXiv:cond-mat/0403409), while its gaps are usually too narrow, and its spin splittings have had only one test against measurement (Sakano et al., arXiv:1205.3005)."}, "notes": ["The bands, and so the gap, were made self-consistent with spin–orbit coupling, with no atom moved.", "The crystal has an inversion, which with time reversal keeps every level twofold, so no band's spins are split.", "The remaining notes are on the crystal's structure and ground state.", "r²SCAN+rVV10 puts Cu's and Ag's filled d levels too high, so such a compound's gap is typically 0.6 to 1.1 eV too narrow, and can close."], "structure": {"cell": {"a": 4.325, "c": 36.793}, "sites": [["Ag", "6c", 0, 0, 0.1895], ["Sr", "6c", 0, 0, 0.4061], ["S", "6c", 0, 0, 0.1177], ["Cl", "6c", 0, 0, 0.2989]], "relaxed_in": "r²SCAN+rVV10", "starting_structure": "a calculated one from the Alexandria database"}, "values": {"r²SCAN_gap_without_the_coupling_eV": 2.17, "r²SCAN_gap_with_the_coupling_eV": 2.14, "valence_top_at": "Γ", "conduction_bottom_at": "Γ", "valence_spin_splitting_meV": 0, "valence_spin_splitting_coefficient_α_eV_Å": 0, "conduction_spin_splitting_meV": 0, "conduction_spin_splitting_coefficient_α_eV_Å": 0}, "ground_state": {"method": "r²SCAN+rVV10", "program": "dft", "energy_above_hull_meV_per_atom": 43, "magnetic_order": "none"}, "notes_on_the_results": {"notes": ["Without the coupling, neither edge is a threefold level that lies clear of the other bands, so no split-off energy is given."]}, "run_times": {"this_property": ["r²SCAN single point, 2 runs (8 atoms): 9 s (64 k-points) and 12 s (196 k-points) on 4 vCPUs (Intel Xeon).", "r²SCAN single point with band energies, 2 runs (8 atoms, 64 k-points): 8 s (bands at 3 k-points) and 13 s (bands at 48 k-points) on 4 vCPUs (Intel Xeon).", "r²SCAN+SOC single point with band energies (8 atoms, 64 k-points, with a search for the band edges over many further k-points): 14 s on 16 vCPUs (Intel Xeon).", "Together these used 6.5 vCPU-minutes."]}}